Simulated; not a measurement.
{"formula": "V4Co2N", "space_group": "Fd-3m", "property": "phonon-limited electrical resistivity", "method": {"name": "An attempt at harmonic phonons and their coupling to each spin's electrons by linear response in PBEsol, without spin–orbit coupling, and then at the Boltzmann equation with the spins held as they came out, whose result our own script scales to the converged plasma energies", "program": "dft"}, "notes": ["Magnons and disorder of the spins are left out. They add to the resistivity and mix the two spins' currents, the more so the nearer the ordering temperature is, which isn't calculated here.", "These numbers are for spins that are held in order, which can itself make directions differ. If the real crystal orders only below 300 K, or not at all, then at 300 K its current isn't polarised, and any disordered moments may scatter more than the phonons do.", "It's in PBEsol since we don't run r²SCAN's linear response on magnets.", "The remaining notes are on the crystal's structure and ground state.", "r²SCAN can give a metal moments that are too large, or that the real one lacks, and can choose the wrong order."], "caution": "Some of these results are doubtful; see the notes after them.", "structure": {"origin_choice": 2, "cell": {"a": 10.775}, "sites": [["V", "16c", 0, 0, 0], ["V", "48f", 0.4396, 0.125, 0.125], ["Co", "32e", 0.2083, 0.2083, 0.2083], ["N", "16d", 0.5, 0.5, 0.5]], "relaxed_in": "r²SCAN", "starting_structure": "a calculated one from the Materials Project"}, "values": {"resistivity_300K_microohm_cm": null}, "ground_state": {"method": "r²SCAN", "program": "dft", "energy_above_hull_meV_per_atom": 3, "magnetic_order": "ferromagnetic"}, "notes_on_the_results": {"notes": ["No value is given. PBEsol loses or turns 61% of its moments, so the response would be of another state than the ground state's. Either state may be the real one.", "Its moments change by 46% with the smearing and k-points of the linear response, so they are too fragile for it. The run's numbers follow all the same. They may be far off.", "The DFT code relaxed the crystal again in PBEsol, starting from the ground state's magnetic order, where its volume is 2.6% smaller. The moments within its atoms' spheres are 61% below the ground state's, and its net moment is 1.69 μB per formula unit, against the ground state's 3.38. Linear response gave its harmonic phonons and their coupling to each spin's electrons, on a mesh that stands for a supercell 15 Å wide.", "With the spins held as they came out, the Boltzmann equation gives a perfect crystal 428 μΩ cm from phonons at 300 K. The mean free path, weighted by the current, is 0.890 nm. That is so short that a real crystal's resistivity would begin to saturate.", "Carriers, in PBEsol: those of the majority spin have a plasma energy of 1.11 eV and 0.47 states per eV per atom, with λ = 0.69 and λ_tr = 0.69. Those of the minority have a plasma energy of 1.20 eV and 1.29 states per eV per atom, with λ = 4.61 and λ_tr = 3.62. λ_tr counts each collision by how much it turns the current.", "By Ziman's formula, each spin's conductivity goes as its plasma energy squared over λ_tr. If only phonons scatter, and no collision flips a spin, the current's spin polarisation is then +65%.", "By Drude's formula, the resistivity is scaled from the plasma energies on the Fermi surface's mesh to the converged ones. On half as many points along each axis of that mesh, it differs by 1%. For a spin that carries much of the current, the density of states on the mesh for the Fermi surface is 3% below the converged one, so λ is probably about as much too low. The phonons' own mesh wasn't refined."], "on_the_method": {"known_error": "It leaves out magnons and disorder of the spins, and in our tests it gave 0.24 to 0.79 times the measured resistivities of seven magnets that are ordered at 300 K, and Fe's current a polarisation of 21%, against 77% measured in a film (arXiv:2412.20531). Those runs had passed the checks that this one failed."}}, "run_times": {"this_property": ["PBEsol single point (28 atoms, 3×3×3 k-mesh, spin-polarised): 18 s on 4 vCPUs (AMD EPYC).", "PBEsol single point (28 atoms, 7×7×7 k-mesh, spin-polarised): 18 s on 16 vCPUs (AMD EPYC).", "PBEsol relaxation (28 atoms, 5×5×5 k-mesh, spin-polarised, 6 steps): 16 s on 16 vCPUs (AMD EPYC).", "PBEsol DFPT electron–phonon coupling with its ground state and Boltzmann resistivity (28 atoms, 4×4×4 k-mesh, 2×2×2 q-mesh, 12×12×12 fine k- and q-mesh, spin-polarised): 4.9 h on 60 vCPUs (Intel Xeon).", "Together these used 293 vCPU-hours."]}}